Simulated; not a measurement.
{"fragment": "cyclo[CCCHCH(O)CH]", "formula": "C5H3O", "face": "Rh(100)", "about": "Part of a network of reactions for the thermal atomic layer deposition of Rh on itself. The slab was cut from the crystal at rev-vdW-DF2's lattice (a = 3.811 Å), and is 7.6 Å thick, with its lowest 60% of atoms held. In rev-vdW-DF2 its surface energy is 14% above that of the lowest face that was tried, (111). In rev-vdW-DF2's tests of this slab with Cl, CO and an adatom, a finer k-mesh than the energies' moved an energy of adsorption by up to 0.01 eV (0.6%), a wider cell (where the site was the same) by 0.007 eV (0.4%), and more held layers by 0.02 eV (1.1%), where the percentages are of those energies' mean size.", "method": "Plane-wave PAW DFT. rev-vdW-DF2 made the structures and vibrations, from starts that learned potentials proposed, and r²SCAN+rVV10, optB88-vdW and RPBE are single points on those structures. optB88-vdW is close kin to rev-vdW-DF2, so their agreement shows little, and RPBE has no dispersion, so it binds large fragments too weakly. A star marks what is adsorbed. Each fragment is alone in its cell on a clean face, where a film that grows is crowded and rough. Energies are electronic, with no zero-point energy unless they say so. The slab is Rh80, with its lowest 48 atoms held, in a cell of 1.16 nm² by 25 Å, with a dipole correction. Its k-mesh is 2×2 shifted for structures and 3×3 for energies, which are extrapolated from a Gaussian smearing of 0.2 eV. Each energy had a search for lower electronic states. rev-vdW-DF2's also tested for a magnet, and the other methods have spin only where it found one. Free molecules and solids were relaxed in rev-vdW-DF2 too, in cells and meshes of their own, and each method has one cutoff for them and the slab. Atoms count as bonded within 1.22 times the sum of their covalent radii plus 0.1 Å, and hollows of different stacking aren't told apart. Wavenumbers are with the slab held still, so by the reduced mass the stretch of a bond to one of its atoms is too low, by up to about half where that atom is much the lighter.", "search": "The learned potential PET-MAD relaxed 112 starts, which were made by docking it at random sites. It then tried 96 changes to the lowest. Another learned potential relaxed 144 more starts. DFT relaxed 2 of the proposed structures.", "known_errors": ["Against 9 binding energies of H, O and small molecules on Ru, Rh and Ir, derived from measurements, the mean absolute error was 0.33 eV (29% of the mean size) in rev-vdW-DF2, 0.49 (43%) in r²SCAN+rVV10, 0.33 (29%) in optB88-vdW and 0.29 (25%) in RPBE. In rev-vdW-DF2, all of them were too strong. RPBE's error is mostly that of NH₃ and two alkanes, which it binds too weakly or not at all. In rev-vdW-DF2, 7 differences between them of over 0.2 eV (0.61 on average) were 25% off, and 100% had the right sign. So rev-vdW-DF2 missed our pass mark (0.2 eV and 25%, with differences under 50% off and 85% right in sign). Trends between faces are barely tested. No measured case had a halogen, a precursor or a large ligand, or was on Mo or a compound.", "A random 75 early fragments were searched again, about three times as hard and from another seed. In rev-vdW-DF2 that found a state over 0.1 eV lower (3% of a mean formation energy) in 6 of them, by at most 0.8 eV. The larger ones among them had had about 50 to 65 starts on PET-MAD, where later ones have 112."], "first_starts_that_became_something_else_on_PET-MAD": {"cyclo[C(O)CHCCCH]* + H*": 30, "cyclo[CCCCH(O)CH]* + H*": 1, "[O][CH]1[CH]2[C][C][CH]12*": 1}, "formation_energy_eV": {"reaction": "H2O(g) + 5 CH4(g) → cyclo[CCCHCH(O)CH]* + 9.5 H2(g)", "rev-vdW-DF2": 5.8, "r²SCAN+rVV10": 6.32, "optB88-vdW": 5.86, "RPBE": 8.02, "range": "2.22 eV, 34% of their mean size (0.52 eV without RPBE)", "signs": "agree"}, "in_rev-vdW-DF2": {"bonded": "O to 2 Rh; C to 1 Rh (×2); C to 2 Rh (×2)", "bonds_to_the_slab_Å": {"O1–Rh(s)": [2.14, 2.14], "C4–Rh(s)": [2.1], "C6–Rh(s)": [2.03, 2.12], "C7–Rh(s)": [2.03, 2.12], "C8–Rh(s)": [2.1]}, "own_bonds_Å": {"O1–C2": 1.48, "C2–H3": 1.1, "C2–C4": 1.54, "C4–H5": 1.09, "C4–C6": 1.45, "C6–C7": 1.45, "C2–C8": 1.54, "C7–C8": 1.45, "C8–H9": 1.09}, "bader_charge_e": -0.89, "bader_charges_e": {"O1": -0.89, "C2": 0.43, "H3": 0.04, "C4": -0.1, "H5": 0.06, "C6": -0.21, "C7": -0.21, "C8": -0.1, "H9": 0.06}, "work_function_eV": {"clean": 5.37, "with_it": 4.97}, "d_band_centre_of_the_bonded_atoms_when_clean_eV": -1.7, "largest_move_of_a_slab_atom_Å": 0.15, "wavenumbers_cm-1": "170 219 242 304 386 402 423 482 543 596 729 772 778 812 830 851 939 995 1070 1140 1186 1224 1250 1264 2923 3070 3072", "poses_and_their_eV_above_it_on_the_structures_mesh": [["O to 2 Rh; C to 1 Rh (×2); C to 2 Rh (×2)", 0.0], ["O to 2 Rh; C to 2 Rh (×3); C to 1 Rh", 1.04]], "structure_Å": "O1 0.00 0.00 1.67; C2 0.00 1.29 2.40; H3 0.00 0.99 3.47; C4 -1.20 2.18 2.05; H5 -2.16 2.05 2.56; C6 -0.73 3.42 1.47; C7 0.72 3.42 1.47; C8 1.20 2.19 2.05; H9 2.16 2.05 2.56; Rh(s) -1.37 -0.53 0.11; Rh(s) 1.37 -0.53 0.11; Rh(s) -1.41 2.09 -0.03; Rh(s) -1.38 4.82 0.15; Rh(s) 1.38 4.82 0.15; Rh(s) 1.41 2.09 -0.03"}, "run_times": ["a search for a fragment's poses with the learned potential PET-MAD (89 atoms): 672 s on 16 vCPUs (AMD EPYC).", "relaxations with a learned potential, and not DFT (89 atoms): 24 s on one shared H100.", "rev-vdW-DF2 relaxation of a slab, 3 runs (80 to 89 atoms): 67 to 116 s each on 16 vCPUs (AMD EPYC, Intel Xeon).", "rev-vdW-DF2 single point on a slab, with a search for lower electronic states, 3 runs (80 to 89 atoms): 36 to 585 s each on 16 vCPUs (AMD EPYC, Intel Xeon).", "r²SCAN+rVV10 single point on a slab, with a search for lower electronic states, 2 runs (80 to 89 atoms): 157 to 231 s each on 16 vCPUs (AMD EPYC).", "optB88-vdW single point on a slab, with a search for lower electronic states, 2 runs (80 to 89 atoms): 129 to 151 s each on 16 vCPUs (Intel Xeon).", "RPBE single point on a slab, with a search for lower electronic states, 2 runs (80 to 89 atoms): 116 to 153 s each on 16 vCPUs (AMD EPYC, Intel Xeon).", "rev-vdW-DF2 force constants of an adsorbate by finite differences in the DFT code, 2 runs (89 atoms): 629 to 1,369 s each on 16 vCPUs (AMD EPYC, Intel Xeon)."]}